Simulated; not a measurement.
{"formula": "Ba3Sb4", "space_group": "Fdd2", "property": "Bader charges", "method": {"name": "r²SCAN+rVV10, with Bader's analysis of the density", "program": "our DFT code", "known_error": "In our tests on over 100 crystals, our DFT code's and VASP's mean charges of an element differed by 0.01 e in the median, and by about 0.3 e at most, in perchlorates, where our DFT code's match a calculation with all the electrons."}, "notes": ["Sites are numbered by element in the order of the structure's list, and are given only where an element's atoms differ by 0.05 e or more.", "A Bader charge is not an oxidation state: in a salt it's usually smaller, and in an alloy it also counts how the atoms share the space.", "Our own script averages the atoms' charges, and gives any maximum of the density on a bond between two like atoms of a non-metal or metalloid to those atoms.", "The values leave out spin–orbit coupling.", "The remaining notes are on the crystal's structure and ground state.", "Without spin–orbit coupling, a narrow gap in r²SCAN+rVV10 of a compound of Sb, Te, Hg or Tl can be too wide as well as too narrow."], "structure": {"cell": {"a": 16.561, "b": 20.052, "c": 6.666}, "sites": [["Ba", "8a", 0, 0, 0], ["Ba", "16b", 0.0033, 0.1664, 0.47], ["Sb", "16b", 0.0837, 0.3311, 0.4737], ["Sb", "16b", 0.0881, 0.496, 0.0035]], "relaxed_in": "r²SCAN+rVV10", "starting_structure": "a calculated one, made by putting other elements into a structure from the Materials Project or the Crystallography Open Database and relaxing it with the learned potential PET-OMat"}, "values": {"mean_charges_e": {"Ba": 1.3, "Sb": -0.98}, "charges_of_unlike_sites_e": {"Sb1": -1.18, "Sb2": -0.78}, "mean_basin_volumes_Å3": {"Ba": 30.3, "Sb": 46.5}}, "ground_state": {"method": "r²SCAN+rVV10", "program": "our DFT code", "energy_above_hull_meV_per_atom": 0, "magnetic_order": "none"}, "run_times": {"this_property": ["Our DFT code, r²SCAN+rVV10 single point with Bader charges (14 atoms, 81 k-points): 25 s on 16 vCPUs (AMD EPYC)."]}}